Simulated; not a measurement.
{"formula": "PmMnOSe2", "space_group": "P4/nmm", "property": "relaxed structure and formation energy", "method": {"name": "r²SCAN", "program": "our DFT code", "known_error": "On magnetic metals in our tests, it missed measured formation enthalpies by 0.08 eV per atom and volumes by 2% on average. Its competing phases and elements may have used any of our builds. Put on one zero, their energies agreed within 0.13 meV per atom in nine of ten, but about one magnetic run in fifty ended in another state."}, "notes": ["A learned potential took the relaxation's first steps, and DFT finished it. No distortion of lower symmetry was looked for, except any that an order of spins or orbitals brings, so the crystal may be unstable against one.", "The hull is built from a list of measured and predicted phases of these elements, in the same method. Most of those were relaxed by a learned potential and then loosely by DFT, which in a few left the potential's cell as it was.", "The density takes Pm's mass number as 145.", "The states at the Fermi level are averaged over about 0.1 eV.", "A label such as Se1 counts that element's sites, in the structure's order.", "Our list of phases has no other structure of this formula, so none was compared.", "Pm is calculated as trivalent, with its 4f electrons held in the core, so their moment and levels are left out. Its PAW file is pslibrary's, regenerated with an added f projector that was set by agreement with VASP.", "Holding 4f in the core leaves false steps in formation energy from one lanthanide to the next. In our tests against measurement, and relative to La₂O₃, the sesquioxides in plain r²SCAN are bound too weakly by 0.4 eV for each Pr, 0.25 for Nd and 0.1 for Sm, and too strongly by up to 0.1 for Tb to Er and 0.2 for Tm. Gd's and Lu's, with 4f in the valence, are 0.15 and 0.2 too weak on that scale. The steps are smaller in alloys. The energy above the hull mostly cancels these steps. A frozen 4f shell overstates the lanthanides' contraction.", "Promethium has no stable isotope, so this crystal is radioactive.", "Without a U, r²SCAN can turn an insulating sulfide or selenide with moments into a metal, as r²SCAN did GaV₄S₈ in our tests, though most such metals had no gap in HSE06 either.", "r²SCAN can give a metal moments that are too large, or that the real one lacks, and can choose the wrong order."], "caution": "Some of these results are doubtful; see the notes after them.", "structure": {"origin_choice": 2, "cell": {"a": 3.91, "c": 13.216}, "sites": [["Pm", "2c", 0.25, 0.25, 0.0922], ["Mn", "2c", 0.25, 0.25, 0.6032], ["O", "2a", 0.75, 0.25, 0], ["Se", "2c", 0.25, 0.25, 0.4123], ["Se", "2c", 0.25, 0.25, 0.784]], "relaxed_in": "r²SCAN", "before_relaxation": {"source": "a calculated one from the Alexandria database", "space_group": "P4/nmm", "origin_choice": 2, "cell": {"a": 3.947, "c": 13.522}, "sites": [["Pm", "2c", 0.25, 0.25, 0.0895], ["Mn", "2c", 0.25, 0.25, 0.6037], ["O", "2a", 0.75, 0.25, 0], ["Se", "2c", 0.25, 0.25, 0.4117], ["Se", "2c", 0.25, 0.25, 0.7874]]}}, "values": {"formation_energy_eV_per_atom": -2.004, "energy_above_hull_meV_per_atom": 57, "band_gap_eV": 0.0, "states_at_fermi_level_per_eV_per_atom": 0.25, "unenhanced_sommerfeld_coefficient_mJ_per_K2_per_mol_of_atoms": 0.6, "density_g_per_cm3": 6.14, "volume_Å3_per_atom": 20.21, "magnetic_order_without_4f_moments": "ferromagnetic", "kind_of_order_is_decided_in_this_method": false, "net_moment_without_4f_moments_μB_per_formula_unit": 4.0, "dimensions_of_bonding": 3, "is_polar": false, "nearest_neighbours_Å": {"Pm–O": 2.3, "Mn–Se": 2.39}, "neighbours": {"Pm": "4 O at 2.30 Å and 4 Se at 3.21 Å [PmO₄Se₄ square antiprism; 1 more Se at 4.07 Å]", "Mn": "6 Se (1 at 2.39, 1 at 2.52 and 4 at 2.77 Å) [MnSe₆ octahedron, uneven bonds, angles 86 to 94°]", "O": "4 Pm at 2.30 Å", "Se1": "5 Mn (1 at 2.52 and 4 at 2.77 Å)", "Se2": "1 Mn at 2.39 Å and 4 Pm at 3.21 Å"}, "shortest_distances_of_other_pairs_Å": {"Pm–Pm": 3.69, "Mn–Mn": 3.88}, "lowest_mixture_of_other_formulas": [{"formula": "Pm4O4Se3", "space_group": "Amm2", "share_of_atoms": 0.55, "formation_energy_eV_per_atom": -3.051, "structure_is_by_analogy": true}, {"formula": "MnSe", "space_group": "F-43m", "share_of_atoms": 0.3, "formation_energy_eV_per_atom": -0.94, "structure_is_from": "the Materials Project"}, {"formula": "MnSe2", "space_group": "P-3m1", "share_of_atoms": 0.15, "formation_energy_eV_per_atom": -0.675, "structure_is_by_analogy": true}], "energy_above_that_mixture_meV_per_atom": 57}, "notes_on_the_results": {"notes": ["Through its 4 O and 4 Se, Pm shares faces with 4 Pm, edges with 4 Pm, and corners with 4 Pm and 4 Mn. Through its 6 Se, Mn shares edges with 8 Mn, and corners with 4 Pm and 4 Mn (Mn–Se–Mn 172°).", "The formation energy is relative to double hcp Pm, antiferromagnetic δ-Mn (lower in r²SCAN than its usual form), O₂ molecules and trigonal Se.", "The MnSe in the mixture lies 40 meV per atom below its usual form, which is in space group Fm-3m (COD 1541251).", "The MnSe₂ in the mixture lies 46 meV per atom below a measured form, which is in space group Pa-3 (COD 1010097).", "The magnetic order is undecided, since the lowest states are too close to rank with confidence.", "The Mn ions lie on a symmetry axis and, by a rough count from the net moment, may have their d level partly filled, and no run started from a Jahn–Teller distortion that alternates from ion to ion. So r²SCAN could have missed a gap that needs such a distortion, or an order of the orbitals or charges.", "Its electrons could fill whole bands, but these overlap the next by at least 1.89 eV."]}, "run_times": {"relaxation_and_ground_state": ["The learned potential PET-OMat, first guess at the structure, which DFT may not use (10 atoms): 12 s on 4 vCPUs (AMD EPYC).", "Our DFT code, r²SCAN single point, 5 runs (10 atoms, spin-polarised): from 6 s (50 k-points) to 12 s (256 k-points, light settings) on 4 vCPUs (AMD EPYC), summing to 46 s.", "Our DFT code, r²SCAN single point, 8 runs (spin-polarised): from 6 s (10 atoms, 486 k-points) to 30 s (40 atoms, 64 k-points, light settings) on 16 vCPUs, summing to 1.7 min.", "Our DFT code, r²SCAN relaxation (10 atoms, 196 k-points, spin-polarised, 5 steps): 18 s on 16 vCPUs (Intel Xeon).", "Our DFT code, r²SCAN single point with band energies, 2 runs (10 atoms, 484 k-points, spin-polarised): 7 s (bands at 3 k-points) and 12 s (bands at 130 k-points) on 16 vCPUs (AMD EPYC).", "Together these used 40 vCPU-minutes."]}}